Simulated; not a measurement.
{"formula": "Co3Sn4", "space_group": "C2/m", "property": "Mössbauer parameters", "of": {"nucleus": "119Sn"}, "method": {"name": "r²SCAN", "program": "dft", "known_error": "In our tests its isomer shifts missed 27 measured ones by 0.12 mm/s on average, and its splittings were typically a quarter off, and too large for tin(II)."}, "notes": ["The parameters are for atoms at rest. Velocities are for the γ ray of 23.87 keV. The splitting has the sign of eQVzz, for the excited level's tabulated quadrupole moment Q of −132 mb (Stone, IAEA, INDC(NDS)-0833, 2021). A site's number counts its element's sites in the structure's order.", "The hyperfine field rests on the calculated magnetic order, leaves out its orbital and dipolar parts, and isn't given as a value. At Sb in Pd₂MnSb it was 15% too large (Phys. Rev. C 13, OSTI 7362589).", "The isomer shift is against CaSnO₃ or SnO₂, from the density at the nucleus by a straight line that is fitted to the measured shifts of 27 sites. How well it ranks similar crystals hasn't been tested.", "Spin–orbit coupling is left out, which can move the gradients at and beside Sn. In our tests it moved some heavy elements' by next to nothing, and Bi's in Bi₂Se₃ by over half.", "The gradients are those of the magnetic state, whose order, uneven filling of the orbitals or slight distortion can give a site a gradient or an asymmetry that the structure's symmetry forbids.", "The remaining notes are on the crystal's structure and ground state.", "r²SCAN puts the magnetic metals Cr, Fe and Co too low in energy beside many of their compounds, so one that has been made can seem unstable, most of all where that element is among its competing phases. r²SCAN puts grey tin, the reference for Sn, about 0.1 eV per atom too far below white tin, the metal (against the real difference in Mehl et al., arXiv:2010.07168). So a metal's formation energy can be about 0.1 eV too high for each Sn atom, as our fit to measured intermetallics also finds, with a wide scatter. That changes its energy above the hull only where elemental Sn is a competing phase.", "r²SCAN can give a metal moments that are too large, or that the real one lacks, and can choose the wrong order."], "values": {"sites": {"Sn1": {"isomer_shift_mm_per_s": 1.96, "quadrupole_splitting_mm_per_s": 1.55, "Vzz_1e21_V_per_m2": -18.7, "asymmetry": 0.0, "Vzz_axis": "at 15° to its shortest bond (to Co)", "contact_hyperfine_field_T": null}, "Sn2": {"isomer_shift_mm_per_s": 1.93, "quadrupole_splitting_mm_per_s": 0.97, "Vzz_1e21_V_per_m2": -11.4, "asymmetry": 0.38, "Vzz_axis": "along b", "contact_hyperfine_field_T": null}}, "mean_isomer_shift_mm_per_s": 1.94}, "structure": {"cell": {"a": 12.385, "b": 3.99, "c": 5.271, "beta": 105.34}, "sites": [["Co", "2a", 0, 0, 0], ["Co", "4i", 0.2205, 0, 0.3632], ["Sn", "4i", 0.1692, 0, 0.8276], ["Sn", "4i", 0.4346, 0, 0.6961]], "relaxed_in": "r²SCAN", "starting_structure": "a calculated one from the Alexandria database"}, "ground_state": {"method": "r²SCAN", "program": "dft", "energy_above_hull_meV_per_atom": 70, "magnetic_order": "antiferromagnetic"}, "notes_on_the_results": {"notes": ["At Sn1 the calculation gives a contact hyperfine field of size 6.5 T.", "At Sn2 the calculation gives a contact hyperfine field of size 16.0 T.", "By Löwdin's projections, Sn1's valence shell holds 1.49 s and 2.73 p electrons, of which the p orbital along the axis of Vzz holds 1.06 electrons, and the two across it 0.84 each on average; Sn2's valence shell holds 1.49 s and 2.74 p electrons, of which the p orbital along the axis of Vzz holds 1.00 electrons, and the two across it 0.87 each on average. These counts move charge from anions to cations, so they compare only between sites with like neighbours, and to about 0.03 electron. In our tests such counts followed large changes of a gradient, but not always those of about 10%. In a few test crystals an s electron was worth about +3.6 mm/s of shift, and a p electron −0.4."]}, "run_times": {"this_property": ["r²SCAN single point with electric field gradients, 2 runs (14 atoms, spin-polarised): 50 s (400 k-points) and 91 s (800 k-points) on 16 vCPUs (AMD EPYC).", "r²SCAN single point (14 atoms, 400 k-points, spin-polarised): 75 s on 16 vCPUs (AMD EPYC).", "Together these used 58 vCPU-minutes."]}}